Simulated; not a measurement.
{"formula": "Ti2Pd6Au", "space_group": "C2/m", "property": "optical response and colour of a metal", "method": {"name": "r²SCAN", "program": "dft", "known_error": "In our tests on 21 metals, its reflectance near 633 nm missed the measured one by 4 percentage points in the median, but by 19 to 28 in copper, TiN and AuAl₂, and in an earlier test by 38 in VN."}, "notes": ["The spectrum is that of independent particles, without local fields or spin–orbit coupling. The free electrons' damping isn't calculated, but taken as 0.1 eV. The transitions between bands are smeared by 0.1 eV, and their lifetimes, which would smooth peaks and dips, are left out.", "A reflectance is a flat surface's at normal incidence, and the colour is that of its mirror reflection in daylight. They and ε are means over polarisations. The film is free-standing and has that mean ε, and the sunlight is AM1.5G. The sphere is far smaller than the wavelength, and a value for a range is a mean over photon energy.", "The lowest plasmon is taken as the first energy at which ε₁ rises through zero with an ε₂ under 2, or under 5 if that zero is sharp. The strongest peak of energy loss can lie far higher. Over 8 eV ε₁ often grazes zero, so the plasmon can be many eV wide, and another zero could have counted. Its energy hasn't been tested against measurement."], "values": {"unscreened_plasma_energy_of_free_electrons_eV": 3.02, "least_unscreened_plasma_energy_over_polarisations_eV": 2.77, "polarisation_of_plasmon_and_onset": "in the direction in which the crystal conducts best", "lowest_plasmon_eV": 8.89, "interband_onset_eV": null, "reflectance_percent": {"450 nm": 65, "550 nm": 62, "633 nm": 59, "650 nm": 59}, "permittivity_at_633_nm": {"ε1": 8.3, "ε2": 34}, "interband_ε2": {"0.5 eV": 57, "0.75 eV": 39, "1 eV": 36, "1.25 eV": 34, "1.5 eV": 37, "2 eV": 34, "3 eV": 24, "5 eV": 5.6}, "colour_CIELAB": {"L*": 83, "a*": -1, "b*": -3, "C*": 3}, "sunlight_absorbed_by_an_opaque_piece_percent": 39, "daylight_through_a_10_nm_film_percent": 11, "width_of_hyperbolic_range_eV": 0.0, "absorption_of_a_small_sphere_in_water_um2_per_um3": {"400 to 700 nm": 8.0, "700 to 1350 nm": 3.3}, "mean_interband_ε2_from_800_to_2500_nm": 38}, "structure": {"cell": {"a": 8.85, "b": 3.903, "c": 8.321, "beta": 108.44}, "sites": [["Ti", "4i", 0.3228, 0, 0.7641], ["Pd", "4i", 0.0023, 0, 0.3309], ["Pd", "4i", 0.3329, 0, 0.1113], ["Pd", "4i", 0.3331, 0, 0.4443], ["Au", "2a", 0, 0, 0]], "relaxed_in": "r²SCAN", "starting_structure": "a calculated one from the Alexandria database"}, "ground_state": {"method": "r²SCAN", "program": "dft", "energy_above_hull_meV_per_atom": 56, "magnetic_order": "none"}, "notes_on_the_results": {"notes": ["The free electrons' plasma energy is 3.02 eV (3.4 at 30° from c, 2.9 at 11° from a and 2.8 along b). The plasmon is given for light polarised in the direction in which the crystal conducts best. That polarisation's ε₁ first rises through zero at 0.67 eV, but with an ε₂ of 48 that is too damped to count as a plasmon. The lowest zero that is sharp, or has little loss, is the plasmon at 8.89 eV.", "For light polarised in the direction in which the crystal conducts best, the ε₂ of the transitions between bands is already over 1 at 0.3 eV, the lowest energy that is looked at, so no onset is given. A clear window, in which it stays under 1 just above the plasmon, is looked for only where the plasmon lies under 5 eV.", "At 633 nm, depending on the polarisation, the reflectance runs from 56 to 62%, a contrast of 7 points by the unrounded values.", "The absorption of a small sphere of it in water has no strong, clear peak between 0.5 and 5 eV, but rises to 90 μm² per μm³ by 5 eV. The sphere's plasmon needs ε₁ near −3.5 and a small ε₂.", "From 2.07 eV to 2.67 eV, ε₁ is negative for one polarisation and positive for another, and that is the widest of several such stretches. But to count as hyperbolic it has to be larger in size than ε₂ in both, and no such range is 0.05 eV wide. Within that stretch it comes nearest at 2.34 eV, where ε is −5.4 + 30i at 42° from c and 7.6 + 41i at 23° from a."]}, "run_times": {"this_property": ["r²SCAN single point with independent-particle optics (9 atoms, 480 k-points, 240-point k-mesh for the optics, 159 bands, k·p interpolation between the k-points): 2.5 min on 4 vCPUs (AMD EPYC)."]}}